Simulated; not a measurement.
{"material": "amorphous SiO₂/largely crystalline HfO₂ with an oxide layer of 50% Dy and 50% Zr, at 3.6×10¹⁴ cations/cm²", "family": "thinner and thicker dipole layers between amorphous silica and largely crystalline hafnia", "design": {"dopant": "Dy", "codopant": "Zr", "share": 50, "cations": 4}, "added_cations_1e14_per_cm2": {"Dy": 1.81, "Zr": 1.81}, "method": "Learned potentials made this structure. NEP89 quenched the two films, and PET-MAD relaxed them, and then, with every mass set to 25 u, melted the middle of the stack at 5000 K, held it at 3200 K for 4.5 ps, cooled it to 1400 K in 9 ps and then to 100 K, and relaxed it. r²SCAN in our DFT code at 500 eV (PAW, Γ point, dipole correction) then relaxed it for up to 12 steps, towards 0.12 eV/Å. Atoms tagged 0 stayed where the potentials put them, and those tagged 2 moved as one body. The undoped stacks' and crystalline oxides' values were calculated beforehand in our DFT code, with the same PAW files. A threshold shift is the vacuum step of a blank, which is the same stack with a layer of HfO₂, less this stack's. The learned potential is poor for open 4f shells, so it melted Y in place of Dy, and only the DFT relaxation tells the two apart. There Dy is trivalent, with its 4f electrons held in the core, so their levels are left out of the gap. The blank's layer has as many cations as this one. What HSE06 adds to the blank is taken from a blank with eight. No cell was tested for whether bonds still join the silica to the hafnia.", "check_against_measurements": "At this dose the method failed its check. With La, Al and Y, mean shifts from the blank were 0.165 V off, where predicting no shift gives 0.166, though the three came out in the measured order. From the stack with no layer, which wasn't the check's zero, they were 0.05 V off. The measured values were interpolated or scaled from other doses, and the other elements and quantities are unchecked at this one. Measured with Dy alone, in other stacks: about −0.25 V from a 1 nm cap, of which an unknown share reached the interface (Van Elshocht et al., Journal of Vacuum Science and Technology B 27, 209, 2009). No measured shift was compared for Zr.", "limits": "There is no silicon channel, gate metal or fixed charge, and the layer was put at the interface by hand. The potentials have no explicit long-range electrostatics. PET-MAD's energies favour large dipoles more than r²SCAN's do, so it probably exaggerates differences between layers. The slab's free faces can set its gap. The melt's height is fixed by an assumed volume for each oxide, which the added thickness mostly repeats.", "note": "This is one small glass. Its step scatters from glass to glass by 0.6 to 1.2 V, depending on the layer, so only the mean of many is a prediction. A state's shares are as our DFT code divides it among the atoms, and another division would give other shares.", "caution": "Some of these results are doubtful; see the notes after them.", "zero_of_the_shifts": "The blank only adds HfO₂ to HfO₂, which should shift nothing, yet its vacuum step lies 0.21 ± 0.05 V from that of the stack with no layer, for an unknown cause. So the zero of these shifts is unsure by about that much, and those from the blank were mostly more negative than the measured ones. This layer's mean shift is negative from the blank and positive from the stack with no layer, so the calculation doesn't show which way it moves a threshold.", "threshold_shift_of_all_cells_V": {"mean": -0.064, "standard_error": 0.065, "cells": 128, "mean_from_the_stack_with_no_layer": 0.15}, "r2SCAN": {"vacuum_step_hafnia_less_silica_eV": -1.634, "slab_gap_eV": 4.261, "highest_filled_state_shares": {"O": 0.94, "Si": 0.0, "Hf": 0.06, "Zr": 0.0, "Dy": 0.0}, "lowest_empty_state_shares": {"O": 0.4, "Si": 0.0, "Hf": 0.6, "Zr": 0.0, "Dy": 0.0}, "threshold_shift_V": -0.072, "largest_force_left_eV_per_angstrom": 0.172, "dopants": {"Dy": {"effective_coordination_number": 5.38, "oxygen_bond_angstrom": 2.288, "share_of_its_oxygens_on_Si": 0.5, "share_of_its_oxygens_on_Hf": 0.5}, "Zr": {"effective_coordination_number": 4.27, "oxygen_bond_angstrom": 2.008, "share_of_its_oxygens_on_Si": 0.5, "share_of_its_oxygens_on_Hf": 0.6}}, "Si_O_Si_bridges": 42, "oxygens_on_one_Si": 12, "O_O_bonds": 0}, "structure_from_the_learned_potentials": {"cell_angstrom": [10.5, 10.5, 28.0], "elements": "O O O O O Si Si O Si Si Si Si O O O O O O Si O O O Si O Si Si O Si Si O O O O O O Si O O O O Si O O O O Si Si Si O O O Si Si Si O O O O O O O Si O O O Si O O Si Si O O Hf Hf O Hf Hf O Hf O O O O O Hf O O O O Hf O O Hf Hf Hf Hf Hf O Hf O O Hf Hf O O O O O O O O Hf O O Hf O Hf O O O O O Hf O O Hf O O O O O Hf O O O O Hf O Hf O O O Hf O Zr Zr O O O O O O Dy Dy O", "tags": "11100010101011010011110001001100010111001110101101010011110111000111000021212112221112111112212111112221211122222222222121111112212221112112122211111111111", "positions_angstrom": [[4.371, 3.648, 12.079], [0.981, 7.964, 9.414], [0.032, 8.954, 12.643], [3.056, 2.138, 5.332], [9.836, 2.84, 7.624], [6.588, 8.017, 8.581], [9.098, 9.28, 11.978], [6.633, 6.939, 7.377], [2.576, 8.225, 9.286], [5.746, 5.693, 6.889], [3.643, 7.662, 12.188], [9.728, 3.36, 6.07], [8.128, 8.007, 12.127], [3.8, 0.342, 17.195], [7.892, 8.933, 8.427], [4.764, 0.022, 14.489], [4.562, 0.267, 6.499], [6.863, 2.815, 7.565], [7.882, 6.824, 11.028], [1.394, 3.228, 11.678], [0.565, 0.928, 12.505], [6.672, 7.313, 10.03], [1.737, 2.535, 6.165], [1.404, 1.349, 7.242], [3.181, 6.99, 6.745], [0.352, 6.528, 9.884], [0.522, 5.616, 8.574], [4.098, 9.515, 7.366], [10.473, 9.44, 15.884], [4.61, 0.946, 11.904], [2.936, 9.624, 8.517], [5.341, 8.984, 8.255], [10.031, 4.957, 6.195], [9.459, 9.566, 10.427], [1.696, 6.51, 6.344], [0.377, 2.042, 11.322], [2.645, 10.09, 12.803], [4.791, 8.781, 12.592], [3.284, 7.019, 8.379], [5.412, 4.876, 8.25], [5.197, 2.393, 11.449], [0.59, 1.613, 9.755], [3.151, 8.244, 10.767], [1.871, 3.975, 6.934], [2.545, 7.339, 13.328], [6.883, 3.196, 5.97], [1.096, 10.057, 13.185], [4.277, 1.004, 15.759], [3.531, 8.483, 6.243], [5.707, 1.678, 16.109], [0.426, 2.668, 5.21], [4.224, 10.259, 12.939], [5.512, 3.273, 8.365], [0.095, 1.511, 8.197], [9.27, 6.595, 10.23], [4.134, 6.124, 11.849], [1.202, 5.933, 11.123], [2.068, 4.792, 14.24], [6.562, 4.777, 5.84], [6.743, 2.316, 11.987], [7.627, 0.748, 10.017], [8.567, 10.158, 9.216], [9.449, 0.382, 8.099], [4.343, 6.039, 6.165], [8.344, 2.953, 5.362], [7.98, 1.409, 11.49], [5.345, 2.697, 9.862], [7.353, 5.525, 11.796], [0.892, 5.282, 7.035], [4.426, 1.811, 6.123], [4.299, 2.592, 7.546], [5.72, 2.302, 5.275], [7.366, 1.792, 22.36], [0.369, 0.26, 18.713], [2.113, 0.649, 22.78], [0.398, 3.394, 18.511], [3.866, 1.799, 22.36], [5.086, 6.939, 18.24], [0.289, 6.743, 18.34], [2.11, 5.902, 22.788], [0.363, 3.052, 20.781], [9.113, 8.342, 22.729], [5.609, 4.654, 19.2], [0.737, 5.536, 16.978], [3.738, 1.693, 18.811], [5.618, 0.648, 22.783], [5.605, 1.619, 19.298], [0.099, 0.222, 16.822], [9.057, 9.25, 15.216], [3.759, 8.619, 18.332], [7.565, 3.304, 17.782], [0.361, 5.578, 20.973], [3.861, 7.052, 22.358], [5.44, 6.944, 16.089], [9.114, 9.71, 21.251], [7.506, 1.672, 18.891], [7.413, 5.267, 18.43], [2.171, 9.738, 19.12], [5.726, 5.221, 12.852], [9.374, 4.748, 19.08], [9.111, 5.9, 22.79], [0.363, 1.795, 22.361], [5.615, 9.713, 21.255], [5.51, 6.651, 14.164], [5.613, 5.904, 22.787], [2.404, 7.04, 18.595], [3.207, 2.024, 15.138], [1.965, 4.556, 19.202], [7.366, 0.327, 20.962], [5.613, 3.091, 22.735], [9.114, 3.087, 22.743], [2.112, 9.716, 21.251], [2.11, 8.344, 22.723], [0.362, 8.304, 20.77], [7.364, 7.049, 22.36], [0.362, 0.33, 20.965], [9.113, 4.459, 21.268], [7.373, 3.05, 20.782], [5.61, 8.345, 22.729], [5.553, 9.38, 19.13], [3.864, 8.304, 20.771], [3.718, 8.169, 16.336], [2.47, 3.679, 15.908], [3.681, 3.306, 17.657], [1.162, 9.656, 14.77], [7.379, 8.81, 18.394], [0.841, 2.987, 16.649], [7.368, 8.299, 20.773], [3.862, 5.577, 20.974], [8.523, 7.052, 18.316], [3.867, 0.33, 20.967], [5.613, 4.465, 21.265], [2.115, 3.09, 22.735], [6.792, 5.412, 16.552], [9.577, 1.847, 18.918], [8.166, 1.943, 15.052], [0.362, 7.051, 22.357], [3.59, 5.502, 16.408], [3.768, 5.325, 18.468], [9.112, 0.644, 22.781], [6.622, 8.484, 16.515], [7.365, 5.576, 20.974], [2.11, 4.463, 21.264], [3.865, 3.052, 20.778], [2.382, 4.833, 12.264], [6.961, 3.214, 15.748], [8.243, 0.108, 12.509], [7.527, 0.19, 17.569], [5.976, 3.923, 14.246], [9.182, 9.62, 19.185], [9.277, 2.37, 11.424], [1.699, 1.803, 18.973], [7.33, 10.466, 15.337], [2.082, 6.982, 15.432], [0.478, 8.129, 16.789]]}, "structure_after_r2SCAN": {"cell_angstrom": [10.5, 10.5, 28.0], "elements": "O O O O O Si Si O Si Si Si Si O O O O O O Si O O O Si O Si Si O Si Si O O O O O O Si O O O O Si O O O O Si Si Si O O O Si Si Si O O O O O O O Si O O O Si O O Si Si O O Hf Hf O Hf Hf O Hf O O O O O Hf O O O O Hf O O Hf Hf Hf Hf Hf O Hf O O Hf Hf O O O O O O O O Hf O O Hf O Hf O O O O O Hf O O Hf O O O O O Hf O O O O Hf O Hf O O O Hf O Zr Zr O O O O O O Dy Dy O", "tags": "11100010101011010011110001001100010111001110101101010011110111000111000021212112221112111112212111112221211122222222222121111112212221112112122211111111111", "positions_angstrom": [[4.471, 3.722, 12.013], [0.945, 7.99, 9.336], [0.152, 8.995, 12.602], [3.056, 2.138, 5.332], [9.836, 2.84, 7.624], [6.588, 8.017, 8.581], [9.194, 9.325, 11.982], [6.633, 6.939, 7.377], [2.546, 8.231, 9.258], [5.746, 5.693, 6.889], [3.724, 7.788, 12.133], [9.728, 3.36, 6.07], [8.206, 8.063, 12.137], [4.18, 0.617, 17.049], [7.892, 8.933, 8.427], [5.018, 0.081, 14.294], [4.562, 0.267, 6.499], [6.863, 2.815, 7.565], [7.902, 6.867, 11.059], [1.462, 3.229, 11.586], [0.615, 0.945, 12.46], [6.693, 7.335, 10.046], [1.737, 2.535, 6.165], [1.404, 1.349, 7.242], [3.181, 6.99, 6.745], [0.342, 6.561, 9.857], [0.522, 5.616, 8.574], [4.098, 9.515, 7.366], [10.819, 9.866, 15.827], [4.758, 1.011, 11.751], [2.936, 9.624, 8.517], [5.341, 8.984, 8.255], [10.031, 4.957, 6.195], [9.491, 9.603, 10.422], [1.696, 6.51, 6.344], [0.434, 2.049, 11.28], [2.794, 10.268, 12.629], [4.931, 8.894, 12.319], [3.284, 7.019, 8.379], [5.412, 4.876, 8.25], [5.315, 2.472, 11.42], [0.629, 1.584, 9.73], [3.068, 8.262, 10.746], [1.871, 3.975, 6.934], [2.744, 7.666, 13.379], [6.883, 3.196, 5.97], [1.273, 10.092, 13.068], [4.585, 1.116, 15.532], [3.531, 8.483, 6.243], [5.999, 1.855, 15.819], [0.426, 2.668, 5.21], [4.385, 10.337, 12.782], [5.512, 3.273, 8.365], [0.095, 1.511, 8.197], [9.27, 6.618, 10.232], [4.202, 6.238, 11.8], [1.231, 6.009, 11.087], [2.471, 5.004, 13.964], [6.562, 4.777, 5.84], [6.84, 2.4, 12.018], [7.649, 0.759, 10.044], [8.569, 10.161, 9.216], [9.449, 0.382, 8.099], [4.343, 6.039, 6.165], [8.344, 2.953, 5.362], [8.051, 1.465, 11.476], [5.452, 2.726, 9.848], [7.377, 5.573, 11.857], [0.892, 5.282, 7.035], [4.426, 1.811, 6.123], [4.299, 2.592, 7.546], [5.72, 2.302, 5.275], [7.793, 2.268, 22.109], [0.819, 0.831, 18.454], [2.54, 1.124, 22.528], [0.89, 3.995, 18.123], [4.293, 2.274, 22.108], [5.476, 7.41, 17.979], [0.526, 7.271, 18.363], [2.537, 6.378, 22.536], [0.79, 3.527, 20.53], [9.54, 8.817, 22.477], [6.036, 5.151, 18.966], [0.885, 6.024, 17.008], [4.209, 2.136, 18.565], [6.045, 1.124, 22.531], [6.072, 2.073, 19.071], [0.617, 0.756, 16.541], [9.383, 9.722, 15.201], [4.121, 9.07, 18.129], [7.881, 3.751, 17.546], [0.788, 6.053, 20.721], [4.288, 7.528, 22.106], [5.755, 7.437, 15.85], [9.541, 10.185, 20.999], [7.991, 2.122, 18.671], [7.8, 5.736, 18.176], [2.559, 10.228, 18.913], [5.702, 5.371, 12.871], [9.731, 5.236, 18.881], [9.538, 6.376, 22.539], [0.79, 2.27, 22.109], [6.042, 10.189, 21.003], [5.756, 6.965, 13.954], [6.04, 6.38, 22.535], [2.792, 7.487, 18.367], [3.503, 2.089, 14.895], [2.465, 4.976, 18.965], [7.793, 0.802, 20.711], [6.04, 3.566, 22.483], [9.541, 3.562, 22.491], [2.54, 10.191, 21.0], [2.537, 8.819, 22.472], [0.789, 8.779, 20.519], [7.791, 7.525, 22.108], [0.789, 0.806, 20.713], [9.54, 4.935, 21.016], [7.8, 3.525, 20.53], [6.036, 8.82, 22.478], [5.978, 9.846, 18.884], [4.291, 8.78, 20.52], [4.026, 8.584, 16.132], [3.294, 3.975, 15.498], [4.338, 3.714, 17.371], [1.447, 9.741, 14.652], [7.755, 9.343, 18.078], [1.61, 3.636, 16.355], [7.795, 8.774, 20.521], [4.289, 6.052, 20.723], [8.86, 7.565, 18.129], [4.294, 0.806, 20.715], [6.04, 4.94, 21.013], [2.542, 3.565, 22.483], [7.102, 5.857, 16.306], [10.046, 2.438, 18.528], [8.25, 2.603, 14.738], [0.788, 7.527, 22.105], [3.927, 5.954, 16.198], [4.184, 5.781, 18.22], [9.539, 1.119, 22.529], [6.949, 8.985, 16.229], [7.792, 6.052, 20.722], [2.537, 4.938, 21.012], [4.292, 3.528, 20.526], [2.498, 4.828, 12.044], [6.997, 3.641, 15.668], [8.345, 0.182, 12.536], [7.935, 0.715, 17.275], [5.456, 4.25, 14.508], [9.568, 10.21, 18.93], [9.344, 2.412, 11.378], [2.164, 2.338, 18.654], [7.687, 10.98, 15.025], [2.309, 7.364, 15.476], [0.766, 8.653, 16.854]]}, "notes_on_the_results": {"known_limit": "Where our DFT code holds a lanthanide's 4f shell in the core, it uses pslibrary's PAW files with an added f projector. That projector was set by agreement with VASP, so a repeat in VASP isn't wholly independent. "}, "run_times": ["melt and quench of 2 cells with the learned potential PET-MAD, 64 runs (155 atoms): 1,913 to 5,503 s each on 4 vCPUs (AMD EPYC, Intel Xeon).", "r²SCAN relaxation in our DFT code, 128 runs (155 atoms): 96 to 713 s each on 16 vCPUs (AMD EPYC, Intel Xeon).", "HSE06 single point in our DFT code, 4 runs (155 atoms): 552 to 812 s each on 16 vCPUs (AMD EPYC)."]}